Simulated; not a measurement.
{"formula": "NaYSn2Br8", "space_group": "P2/m", "property": "relaxed structure and formation energy", "method": {"name": "r²SCAN+rVV10", "program": "our DFT code"}, "notes": ["A learned potential took the relaxation's first steps, and DFT finished it. No distortion of lower symmetry was looked for, except any that an order of spins or orbitals brings, so the crystal may be unstable against one.", "The values with spin–orbit coupling rest on a further run, with no atom moved. All the others leave it out.", "The hull is built from a list of measured and predicted phases of these elements, in the same method. Most of those were relaxed by a learned potential and then loosely by DFT, which in a few left the potential's cell as it was.", "In our tests the cohesive energies of 22 transition metals missed by 0.4 eV per atom on average, and a compound carries its elements' errors in proportion.", "A label such as Br1 counts that element's sites, in the structure's order.", "Our list of phases has no other structure of this formula, so none was compared.", "The gap of a halide in r²SCAN+rVV10 is typically 25 to 35% too narrow, by our tests."], "values": {"formation_energy_eV_per_atom": -1.39, "energy_above_hull_meV_per_atom": 37, "cohesive_energy_eV_per_atom": 3.41, "band_gap_eV": 2.87, "gap_is_direct": true, "least_direct_gap_eV": 2.87, "density_g_per_cm3": 4.14, "volume_Å3_per_atom": 33.03, "magnetic_order": "none", "formation_energy_with_spin_orbit_eV_per_atom": -1.382, "band_gap_with_spin_orbit_eV": 2.79, "least_direct_gap_with_spin_orbit_eV": 2.8, "dimensions_of_bonding": 3, "is_polar": false, "nearest_neighbours_Å": {"Y–Br": 2.78, "Sn–Br": 2.85, "Na–Br": 2.91}, "neighbours": {"Na": "6 Br (4 at 2.91 and 2 at 3.02 Å) [NaBr₆ octahedron, angles 82 to 98°]", "Y": "6 Br (2 at 2.78 and 4 at 2.80 Å) [YBr₆ octahedron, angles 86 to 94°]", "Sn": "6 Br (2 at 2.85, 2 at 2.99 and 2 at 3.09 Å) [SnBr₆ octahedron]", "Br1": "2 Sn at 2.85 Å and 1 Na at 3.02 Å", "Br2": "1 Y at 2.78 Å and 2 Sn at 3.09 Å", "Br3": "1 Y at 2.80 Å, 1 Na at 2.91 Å and 1 Sn at 2.99 Å"}, "lowest_mixture_of_other_formulas": [{"formula": "SnBr2", "space_group": "Pnma", "share_of_atoms": 0.5, "formation_energy_eV_per_atom": -0.832, "structure_is_from": "the Materials Project"}, {"formula": "YBr3", "space_group": "C2/m", "share_of_atoms": 0.333, "formation_energy_eV_per_atom": -2.13, "structure_is_from": "the Materials Project"}, {"formula": "NaBr", "space_group": "Fm-3m", "share_of_atoms": 0.167, "formation_energy_eV_per_atom": -1.8, "structure_is_from": "the Materials Project"}], "energy_above_that_mixture_meV_per_atom": 37}, "structure": {"cell": {"a": 6.612, "b": 8.498, "c": 7.056, "beta": 91.14}, "sites": [["Na", "1a", 0, 0, 0], ["Y", "1b", 0, 0.5, 0], ["Sn", "2l", 0.5, 0.2453, 0.5], ["Br", "2m", 0.2561, 0, 0.65], ["Br", "2n", 0.2224, 0.5, 0.6689], ["Br", "4o", 0.2466, 0.2585, 0.1453]], "relaxed_in": "r²SCAN+rVV10", "before_relaxation": {"source": "a calculated one from the Alexandria database", "space_group": "P2/m", "cell": {"a": 6.79, "b": 8.741, "c": 7.153, "beta": 91.25}, "sites": [["Na", "1a", 0, 0, 0], ["Y", "1b", 0, 0.5, 0], ["Sn", "2l", 0.5, 0.2456, 0.5], ["Br", "2m", 0.2709, 0, 0.6546], ["Br", "2n", 0.2353, 0.5, 0.679], ["Br", "4o", 0.2334, 0.2621, 0.1543]]}}, "repeats": [{"of": "relaxation and ground state", "report": ["VASP relaxed NaYSn₂Br₈ again in r²SCAN+rVV10, from our DFT code's structure but with its own starting spins, with VASP's own PAW files and energies of the elements. Our DFT code's values are in brackets.", "It has space group P2/m, with a = 6.611 Å (6.612 Å), b = 8.495 Å (8.498 Å), c = 7.065 Å (7.056 Å), β = 91.11° (91.14°), and no atom shifted by more than 0.010 Å within the cell.", "Formation energy: −1.398 eV per atom (−1.390).", "Volume: 33.05 Å³ per atom (33.03).", "Gap: 2.90 eV (2.87)."], "run_times": {"this_calculation": ["The learned potential PET-OMat, finite-difference Hessian to precondition DFT's relaxation (12 atoms): 12 s on 4 vCPUs (Intel Xeon)."]}}], "notes_on_the_results": {"notes": ["Through its 6 Br, Na shares edges with 2 Y, and corners with 8 Sn. Through its 6 Br, Y shares edges with 2 Na, and corners with 8 Sn. Through its 6 Br, Sn shares edges with 2 Sn, and corners with 4 Na and 4 Y.", "The formation energy is relative to bcc Na, hcp Y (ferromagnetic in r²SCAN+rVV10, unlike the real metal; the moments lower that metal by about 40 meV per Y atom), grey Sn and solid Br₂.", "No moments survive from a start with parallel spins.", "The band gap is direct, at the zone-boundary point k = (0.5, 0.5, 0). The valence bands are as high at a point near k = (0.5, 0.33, 0), to within 0.01 eV. Here k is in the reciprocal axes of the conventional cell."], "on_the_method": {"known_error": "On compounds with a large volume per atom in our tests, it missed measured formation enthalpies by 0.06 eV per atom and volumes by 1.7% on average. Its competing phases and elements may have used any of our builds. Put on one zero, their energies agreed within 0.13 meV per atom in nine of ten, but about one magnetic run in fifty ended in another state."}}, "run_times": {"relaxation_and_ground_state": ["The learned potential PET-MAD, first guess at the structure, which DFT may not use (12 atoms): 13 s on 4 vCPUs (Intel Xeon).", "Our DFT code, r²SCAN+rVV10 single point, 2 runs (12 atoms): 7 s (16 k-points) and 12 s (24 k-points, spin-polarised) on 4 vCPUs (Intel Xeon).", "Our DFT code, r²SCAN+rVV10 single point (12 atoms, 96 k-points): 4 s on 16 vCPUs (AMD EPYC).", "Our DFT code, r²SCAN+rVV10 relaxation (12 atoms, 24 k-points, 7 steps): 12 s on 16 vCPUs (Intel Xeon).", "Our DFT code, r²SCAN+rVV10 single point with band energies, 2 runs (12 atoms, 24 k-points): 3 s (bands at 32 k-points) and 9 s (bands at 69 k-points) on 16 vCPUs.", "Our DFT code, r²SCAN+rVV10+SOC single point with band energies (12 atoms, 16 k-points, bands at 12 k-points): 7 s on 16 vCPUs (Intel Xeon).", "Together these used 11 vCPU-minutes."]}}